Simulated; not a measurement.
{"material": "amorphous Ti₀.₉Sm₀.₁O₁.₁₉N₀.₅₁ on monolayer MoS₂", "family": "amorphous insulators on monolayer channels", "design": {"channel": "MoS2", "host": "Ti", "guest": "Sm", "share": 0.1, "nitrogen": 0.3}, "what": "one periodic stack of amorphous Ti₀.₉Sm₀.₁O₁.₁₉N₀.₅₁ and monolayer MoS₂, with two interfaces", "formula": "Mo12Sm4Ti37H8N22O51S24", "method": "A stack is periodic, with one perfect trigonal prismatic sheet of 12 formula units between the two faces of a film of the insulator. The film was melted and quenched alone by the learned potential PET-MAD, with every mass set to 25 u, and four hydrogens on each face, which extra anions balance (two H₂O in an oxide). Restraints kept it within 21 Å, the anions apart, and each hydrogen on an anion near its face. That potential, with D3's dispersion, laid the sheet on the film and set the stack's height. Then r²SCAN+rVV10 relaxed its atoms for up to about eight steps at Γ, and r²SCAN at one other k-point lined up the sheet and the film's middle by the potentials at their atoms. The insulator's edges are medians over 6 cells of the glass alone, which PET-MAD quenched and r²SCAN relaxed. They are from PBE0 with 1/ε∞ of exact exchange, in one snapshot of PET-MAD's zero-point and 300 K vibrations. The sheet is cut from the 2H crystal, as r²SCAN+rVV10 relaxes that. Its edges are the free sheet's in HSE06, each moved as spin–orbit coupling moves r²SCAN's. The code is our DFT code, but for the crystal, the spin–orbit shifts and the glass's ε∞, which are VASP's.", "check_against_measurements": {"summary": "This method failed its check, against 20 barriers for holes by photoemission on MoS₂ and WS₂ of one or more layers. A change of insulator was 1.31 eV off (root mean square), where 0.5 was allowed and predicting no change gives 1.28. The values were 1.0 eV off, and the worst, one each of TiO₂ and ZnO, 2.5 eV. Three changes of channel on silica were 0.95 eV off, against 0.57. Six conduction edges by internal photoemission were from 0.4 eV too low to 1.4 eV too high. These figures are from before hydrogen was tethered to the anions in the melt. The channel's gap, which the barrier for electrons subtracts, is unchecked, as are the density, the permittivity and the bonds.", "properties": {}}, "known_limit": "Where our DFT code holds a lanthanide's 4f shell in the core, it uses pslibrary's PAW files with an added f projector. That projector was set by agreement with VASP, so a repeat in VASP isn't wholly independent.", "caveats": ["The barriers rest on the dipoles of the film's faces, which the potential and the assumed amount of hydrogen set, and the standard errors leave that out. The potential feels no long-range field, and nothing keeps a film unpolarised. So a stack's barriers are for the film's middle, between faces whose own can differ by 2 eV. An insulator that is grown on a sheet may meet it quite differently, and its screening of the sheet's gap isn't included.", "A stack has a gap if r²SCAN gives it over 0.3 eV at its one k-point. The others are averaged in, and the mean is unsound if they are the majority.", "The learned potential treated Sm as Y. DFT has Sm with its 4f shell in the core, so the edges leave out any 4f levels.", "By our own rule, a cell is partly crystallised if its cations' strongest Bragg peak is over half a perfect crystal's. Glassy ones have 0.15 to 0.4 of it, and some lie between.", "The hybrid's gaps of these glasses can miss those of real films by about 2 eV either way. Silica's is 9.9 eV against a measured 8.9 (Afanas'ev and Stesmans, 2000).", "The quick quench leaves defects in some films, such as molecules of water, or silicon with under four anions."], "against_photoemission": "This very pair wasn't compared. In the check's TiO₂ on monolayer MoS₂, the barrier for holes is within 0.1 eV of one group's measured value. In the check's TiO₂ on multilayer MoS₂, the barrier for holes is 2.49 eV above one group's measured value. Those two groups' measurements conflict by about 2.5 eV, once the calculated change with thickness is allowed for. Nitrogen moves the valence edge, and this design may miss by another amount.", "this_stack": {"electron_barrier_ev": 0.386, "hole_barrier_ev": 0.772, "r2scan_gap_at_one_k_point_ev": 1.847}, "mean_of_all_stacks": {"electron_barrier_ev": 0.571, "hole_barrier_ev": 0.584, "percent_with_a_gap": 93.75}, "partly_crystallised": false, "strongest_bragg_peak_of_the_cations": 0.244, "closest_pair_across_without_hydrogen": {"atoms": "S–O", "angstrom": 3.26}, "hydrogens_on_no_anion": 0, "oxygens_with_two_or_more_hydrogens": 0, "quench_ps": 14.1, "structure_from_learned_potential": {"lattice_angstrom": [[11.0, 0.0, 0.0], [-5.5, 9.526, 0.0], [0.0, 0.0, 25.638]], "sites_fractional": [["Mo", 0.1658, 0.6679, 0.0571], ["S", 0.8323, 0.3352, 0.9971], ["S", 0.8331, 0.3346, 0.1183], ["Mo", 0.3329, 0.0017, 0.0571], ["S", 0.9986, 0.6679, 0.9969], ["S", 0.0004, 0.6694, 0.1181], ["Mo", 0.1665, 0.1692, 0.0572], ["S", 0.8324, 0.8346, 0.9971], ["S", 0.834, 0.8366, 0.1185], ["Mo", 0.3332, 0.5015, 0.0576], ["S", 0.9995, 0.1685, 0.9965], ["S", 0.9996, 0.1688, 0.1178], ["Mo", 0.4998, 0.8348, 0.0573], ["S", 0.1665, 0.5012, 0.9967], ["S", 0.1657, 0.5017, 0.118], ["Mo", 0.4986, 0.3349, 0.0584], ["S", 0.1661, 0.002, 0.9965], ["S", 0.1656, 0.0025, 0.1175], ["Mo", 0.6665, 0.6697, 0.0584], ["S", 0.334, 0.3359, 0.997], ["S", 0.3319, 0.3352, 0.1184], ["Mo", 0.8331, 0.0016, 0.0574], ["S", 0.5003, 0.6681, 0.9971], ["S", 0.4989, 0.669, 0.1185], ["Mo", 0.6663, 0.1683, 0.0576], ["S", 0.3332, 0.8348, 0.9965], ["S", 0.3329, 0.8341, 0.1176], ["Mo", 0.8332, 0.5016, 0.0581], ["S", 0.5003, 0.1697, 0.997], ["S", 0.4998, 0.1681, 0.1183], ["Mo", 0.9992, 0.835, 0.0573], ["S", 0.6656, 0.5028, 0.9995], ["S", 0.6666, 0.5024, 0.1189], ["Mo", 0.9991, 0.3347, 0.0573], ["S", 0.6664, 0.0019, 0.9969], ["S", 0.6661, 0.0015, 0.118], ["O", 0.0481, 0.1716, 0.4466], ["Sm", 0.9964, 0.0637, 0.6117], ["O", 0.5349, 0.3279, 0.5768], ["O", 0.9765, 0.3779, 0.4452], ["O", 0.3737, 0.1593, 0.5016], ["O", 0.4596, 0.7494, 0.4614], ["Ti", 0.8333, 0.2568, 0.6865], ["Ti", 0.857, 0.5894, 0.669], ["O", 0.5439, 0.9403, 0.3812], ["N", 0.6918, 0.5937, 0.6822], ["Ti", 0.7797, 0.6655, 0.4519], ["O", 0.5492, 0.6699, 0.7404], ["Ti", 0.6615, 0.8031, 0.7998], ["O", 0.8678, 0.8539, 0.6406], ["O", 0.8144, 0.696, 0.5201], ["N", 0.3879, 0.2925, 0.8529], ["Ti", 0.9137, 0.1926, 0.402], ["Ti", 0.4046, 0.7555, 0.7554], ["Ti", 0.5553, 0.3194, 0.8343], ["Ti", 0.1959, 0.8131, 0.7003], ["O", 0.7099, 0.7048, 0.8385], ["O", 0.4065, 0.3739, 0.4213], ["Ti", 0.5815, 0.2715, 0.6458], ["N", 0.3016, 0.854, 0.7605], ["O", 0.283, 0.3369, 0.5333], ["O", 0.9633, 0.1926, 0.5435], ["O", 0.7814, 0.0929, 0.453], ["Sm", 0.5762, 0.7385, 0.5332], ["Ti", 0.4243, 0.5497, 0.4267], ["N", 0.7848, 0.2695, 0.3763], ["Ti", 0.7181, 0.7768, 0.6808], ["N", 0.2096, 0.8557, 0.5473], ["O", 0.4187, 0.6207, 0.3643], ["Sm", 0.9401, 0.4363, 0.5806], ["N", 0.0754, 0.1541, 0.7001], ["N", 0.768, 0.104, 0.6375], ["O", 0.063, 0.8005, 0.4586], ["O", 0.8706, 0.8794, 0.4392], ["N", 0.7815, 0.3919, 0.6547], ["N", 0.1836, 0.6713, 0.3901], ["Ti", 0.7689, 0.3032, 0.4586], ["O", 0.8845, 0.2147, 0.7494], ["O", 0.9945, 0.5881, 0.5157], ["N", 0.3619, 0.709, 0.5681], ["Ti", 0.3857, 0.3643, 0.5914], ["O", 0.9525, 0.6457, 0.6065], ["Ti", 0.4624, 0.0541, 0.7615], ["O", 0.9093, 0.5302, 0.3394], ["O", 0.9374, 0.0748, 0.3564], ["Sm", 0.2176, 0.6632, 0.4879], ["O", 0.7739, 0.9961, 0.8212], ["Ti", 0.1701, 0.8515, 0.3947], ["O", 0.8079, 0.8882, 0.7414], ["O", 0.2395, 0.182, 0.6175], ["N", 0.5669, 0.1587, 0.4474], ["Ti", 0.2695, 0.2349, 0.7982], ["Ti", 0.7324, 0.4464, 0.3702], ["N", 0.7671, 0.4745, 0.4403], ["O", 0.3543, 0.8417, 0.6532], ["O", 0.3292, 0.8973, 0.4522], ["O", 0.5433, 0.2773, 0.364], ["O", 0.3929, 0.7847, 0.2888], ["Ti", 0.9113, 0.0141, 0.4966], ["O", 0.1296, 0.4661, 0.5428], ["O", 0.0127, 0.3706, 0.6604], ["O", 0.4788, 0.7615, 0.8184], ["Ti", 0.5243, 0.4842, 0.7268], ["N", 0.593, 0.1566, 0.7033], ["Ti", 0.9412, 0.0841, 0.7595], ["O", 0.7375, 0.6272, 0.3697], ["Ti", 0.1338, 0.3374, 0.5031], ["O", 0.0288, 0.8601, 0.3581], ["O", 0.5528, 0.9273, 0.7357], ["N", 0.5143, 0.093, 0.6069], ["N", 0.5454, 0.9813, 0.5309], ["O", 0.0127, 0.6693, 0.7108], ["N", 0.7717, 0.9387, 0.547], ["O", 0.0746, 0.1325, 0.8088], ["O", 0.3176, 0.9315, 0.343], ["N", 0.0715, 0.3685, 0.3466], ["O", 0.5747, 0.8033, 0.6455], ["N", 0.7459, 0.2704, 0.5336], ["Ti", 0.1984, 0.9847, 0.4956], ["N", 0.0488, 0.9819, 0.5304], ["Ti", 0.381, 0.7658, 0.3582], ["Ti", 0.9962, 0.7389, 0.5422], ["O", 0.3019, 0.9681, 0.2245], ["Ti", 0.3909, 0.6483, 0.6305], ["O", 0.5999, 0.4249, 0.7728], ["N", 0.2217, 0.0579, 0.4171], ["O", 0.55, 0.1443, 0.819], ["O", 0.2802, 0.4358, 0.638], ["O", 0.4559, 0.3261, 0.6733], ["N", 0.3096, 0.3731, 0.7431], ["Ti", 0.7422, 0.0895, 0.5604], ["O", 0.5996, 0.6201, 0.4632], ["Ti", 0.1866, 0.4019, 0.6975], ["Ti", 0.398, 0.9546, 0.2787], ["Ti", 0.2483, 0.1588, 0.6897], ["O", 0.4937, 0.5673, 0.5926], ["O", 0.28, 0.6061, 0.7048], ["Ti", 0.5131, 0.9511, 0.4564], ["Ti", 0.0208, 0.4943, 0.3811], ["N", 0.6984, 0.4652, 0.8775], ["O", 0.5692, 0.098, 0.2919], ["Ti", 0.3717, 0.8858, 0.5795], ["Ti", 0.4075, 0.2107, 0.4278], ["Ti", 0.5417, 0.1753, 0.535], ["O", 0.2505, 0.4849, 0.4544], ["Ti", 0.5713, 0.0009, 0.6628], ["O", 0.1868, 0.9658, 0.6823], ["O", 0.3385, 0.1352, 0.7572], ["Ti", 0.6008, 0.1388, 0.3639], ["Ti", 0.0216, 0.9986, 0.3946], ["H", 0.0363, 0.3337, 0.3099], ["H", 0.1729, 0.391, 0.3496], ["H", 0.8099, 0.6985, 0.3478], ["H", 0.3222, 0.0188, 0.1922], ["H", 0.7994, 0.4863, 0.877], ["H", 0.6718, 0.4711, 0.9149], ["H", 0.7285, 0.0509, 0.8263], ["H", 0.7059, 0.6171, 0.8525]]}, "structure_after_r2scan": {"lattice_angstrom": [[11.0, 0.0, 0.0], [-5.5, 9.526, 0.0], [0.0, 0.0, 25.638]], "sites_fractional": [["Mo", 0.0858, 0.6529, 0.0503], ["S", 0.7528, 0.319, 0.99], ["S", 0.7526, 0.3197, 0.1116], ["Mo", 0.2522, 0.9858, 0.0503], ["S", 0.919, 0.6533, 0.9897], ["S", 0.9193, 0.6531, 0.1114], ["Mo", 0.0859, 0.153, 0.0504], ["S", 0.7524, 0.82, 0.9896], ["S", 0.7528, 0.8202, 0.1116], ["Mo", 0.2528, 0.4865, 0.0505], ["S", 0.9191, 0.153, 0.9896], ["S", 0.9194, 0.1529, 0.1115], ["Mo", 0.4189, 0.8196, 0.0503], ["S", 0.0858, 0.4859, 0.9895], ["S", 0.0862, 0.4867, 0.1114], ["Mo", 0.4185, 0.3196, 0.0506], ["S", 0.0855, 0.9863, 0.9894], ["S", 0.0861, 0.9863, 0.1114], ["Mo", 0.5859, 0.6539, 0.0508], ["S", 0.2524, 0.3196, 0.9894], ["S", 0.2521, 0.3197, 0.1115], ["Mo", 0.7525, 0.9865, 0.0506], ["S", 0.4195, 0.6532, 0.9895], ["S", 0.4188, 0.6534, 0.1115], ["Mo", 0.586, 0.1529, 0.0507], ["S", 0.2524, 0.8195, 0.9892], ["S", 0.252, 0.8189, 0.111], ["Mo", 0.7523, 0.4862, 0.0507], ["S", 0.4195, 0.1533, 0.9896], ["S", 0.4187, 0.1529, 0.1111], ["Mo", 0.919, 0.8199, 0.0505], ["S", 0.5845, 0.4868, 0.9904], ["S", 0.5856, 0.4865, 0.1116], ["Mo", 0.9194, 0.3195, 0.0507], ["S", 0.586, 0.9866, 0.9895], ["S", 0.5853, 0.9859, 0.1115], ["O", 0.0692, 0.1792, 0.448], ["Sm", 0.0161, 0.0761, 0.6159], ["O", 0.5514, 0.3192, 0.5801], ["O", 0.9979, 0.3869, 0.4427], ["O", 0.3946, 0.1595, 0.5013], ["O", 0.4851, 0.7496, 0.4609], ["Ti", 0.8581, 0.2601, 0.6919], ["Ti", 0.8817, 0.5919, 0.6726], ["O", 0.5648, 0.9415, 0.3792], ["N", 0.7209, 0.6023, 0.6871], ["Ti", 0.8047, 0.6673, 0.4518], ["O", 0.5803, 0.6754, 0.7465], ["Ti", 0.6907, 0.8072, 0.8054], ["O", 0.8878, 0.8587, 0.643], ["O", 0.8357, 0.7036, 0.5211], ["N", 0.4208, 0.3092, 0.8554], ["Ti", 0.9382, 0.2009, 0.4015], ["Ti", 0.4324, 0.7611, 0.7607], ["Ti", 0.5851, 0.3267, 0.837], ["Ti", 0.2203, 0.821, 0.7046], ["O", 0.7425, 0.7099, 0.8431], ["O", 0.4305, 0.3775, 0.4224], ["Ti", 0.6073, 0.2739, 0.6494], ["N", 0.326, 0.8581, 0.7653], ["O", 0.3081, 0.338, 0.537], ["O", 0.9883, 0.2052, 0.5445], ["O", 0.8014, 0.1002, 0.4511], ["Sm", 0.6089, 0.7355, 0.5347], ["Ti", 0.4473, 0.557, 0.4261], ["N", 0.8033, 0.2715, 0.3741], ["Ti", 0.7457, 0.7854, 0.6866], ["N", 0.2325, 0.8596, 0.5492], ["O", 0.438, 0.6237, 0.3633], ["Sm", 0.9645, 0.4322, 0.5822], ["N", 0.1033, 0.165, 0.707], ["N", 0.7947, 0.1081, 0.6433], ["O", 0.0873, 0.8041, 0.4596], ["O", 0.8918, 0.8874, 0.4413], ["N", 0.8038, 0.3937, 0.6591], ["N", 0.2056, 0.6772, 0.3875], ["Ti", 0.7886, 0.3018, 0.4582], ["O", 0.9028, 0.2172, 0.7554], ["O", 0.0121, 0.5908, 0.5181], ["N", 0.3899, 0.7132, 0.5732], ["Ti", 0.4068, 0.3606, 0.5964], ["O", 0.9711, 0.6499, 0.609], ["Ti", 0.4842, 0.0588, 0.7666], ["O", 0.9281, 0.5332, 0.3389], ["O", 0.9617, 0.0817, 0.3574], ["Sm", 0.2384, 0.667, 0.4872], ["O", 0.801, 0.0004, 0.8275], ["Ti", 0.1929, 0.8574, 0.394], ["O", 0.8374, 0.8967, 0.747], ["O", 0.2656, 0.1812, 0.6223], ["N", 0.5884, 0.1616, 0.4467], ["Ti", 0.2951, 0.2443, 0.8028], ["Ti", 0.7514, 0.4491, 0.3699], ["N", 0.7861, 0.4752, 0.4403], ["O", 0.3781, 0.8599, 0.6572], ["O", 0.3545, 0.9014, 0.4493], ["O", 0.5645, 0.2808, 0.3629], ["O", 0.4084, 0.7897, 0.2864], ["Ti", 0.933, 0.0241, 0.4984], ["O", 0.1608, 0.4736, 0.543], ["O", 0.0382, 0.3722, 0.6662], ["O", 0.5072, 0.7656, 0.8233], ["Ti", 0.5553, 0.4894, 0.7317], ["N", 0.6075, 0.1561, 0.7065], ["Ti", 0.9678, 0.0931, 0.766], ["O", 0.763, 0.6335, 0.3708], ["Ti", 0.1619, 0.34, 0.5048], ["O", 0.0473, 0.8618, 0.3598], ["O", 0.5792, 0.9332, 0.7414], ["N", 0.5582, 0.0943, 0.6064], ["N", 0.5589, 0.9818, 0.5292], ["O", 0.0403, 0.6696, 0.7127], ["N", 0.7943, 0.9525, 0.5494], ["O", 0.1018, 0.1463, 0.8155], ["O", 0.3393, 0.941, 0.3425], ["N", 0.0931, 0.3723, 0.3436], ["O", 0.5976, 0.8064, 0.6524], ["N", 0.7655, 0.2687, 0.5329], ["Ti", 0.217, 0.9864, 0.4966], ["N", 0.0704, 0.9893, 0.5309], ["Ti", 0.401, 0.7691, 0.3558], ["Ti", 0.0154, 0.741, 0.5449], ["O", 0.3162, 0.9769, 0.2237], ["Ti", 0.421, 0.6456, 0.6334], ["O", 0.6351, 0.4252, 0.7744], ["N", 0.2409, 0.0621, 0.4177], ["O", 0.5746, 0.149, 0.8237], ["O", 0.2995, 0.4328, 0.6408], ["O", 0.4838, 0.3318, 0.6767], ["N", 0.3403, 0.3797, 0.7462], ["Ti", 0.7456, 0.0895, 0.566], ["O", 0.6244, 0.6184, 0.4616], ["Ti", 0.2139, 0.4088, 0.7018], ["Ti", 0.4137, 0.9597, 0.2772], ["Ti", 0.2734, 0.1654, 0.6953], ["O", 0.5213, 0.5661, 0.5984], ["O", 0.3134, 0.6123, 0.7079], ["Ti", 0.5373, 0.9549, 0.4542], ["Ti", 0.0433, 0.4993, 0.3779], ["N", 0.7301, 0.4737, 0.8802], ["O", 0.5861, 0.1003, 0.2897], ["Ti", 0.3947, 0.8875, 0.5824], ["Ti", 0.4286, 0.2145, 0.4277], ["Ti", 0.5608, 0.1758, 0.5351], ["O", 0.273, 0.484, 0.4539], ["Ti", 0.5943, 0.0021, 0.6685], ["O", 0.2064, 0.9717, 0.6895], ["O", 0.3624, 0.1423, 0.7624], ["Ti", 0.6199, 0.1416, 0.3615], ["Ti", 0.0412, 0.0021, 0.3959], ["H", 0.0564, 0.3327, 0.3076], ["H", 0.1938, 0.3924, 0.3466], ["H", 0.8378, 0.7043, 0.3493], ["H", 0.3381, 0.0512, 0.1991], ["H", 0.8311, 0.4945, 0.8797], ["H", 0.7056, 0.4869, 0.9171], ["H", 0.7553, 0.0549, 0.8333], ["H", 0.7378, 0.6195, 0.8558]]}, "definitions": "The barrier for holes is the channel's valence edge less the insulator's, and that for electrons is the insulator's conduction edge less the channel's. By our own rule, the glass's valence edge passes over one filled level for every 20 anions, which in oxides usually puts it 0.2 to 0.7 eV under the highest, and with nitrogen can put it further. Its conduction edge passes over up to as many empty levels that are spread over fewer than ten atoms.", "run_times": ["r²SCAN and HSE06 on the channel in our DFT code, 2 runs (3 to 12 atoms): 8 to 30 s each on 16 vCPUs (AMD EPYC, Intel Xeon).", "melt, quench and vibrations of the glass with PET-MAD, 6 runs (105 atoms): 2,198 to 2,518 s each on 4 vCPUs (AMD EPYC).", "r²SCAN relaxation of the glass in our DFT code, 6 runs (105 atoms): 183 to 1,029 s each on 16 vCPUs (AMD EPYC, Intel Xeon).", "levels of the glass in our DFT code, once with HSE06 and twice with dielectric-dependent PBE0, 6 runs (105 atoms): 328 to 604 s each on 16 vCPUs (AMD EPYC, Intel Xeon).", "melt and quench of the film with PET-MAD, 16 runs (122 atoms): 1,576 to 4,232 s each on 4 vCPUs (AMD EPYC).", "relaxation of the sheet on the film with PET-MAD and D3, 16 runs (158 atoms): 434 to 843 s each on 4 vCPUs (AMD EPYC).", "r²SCAN+rVV10 relaxation of the stack in our DFT code, 16 runs (158 atoms): 72 to 212 s each on 16 vCPUs (AMD EPYC, Intel Xeon)."]}